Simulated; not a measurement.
{"formula": "CoMnAlO4", "space_group": "P4_122", "property": "orbital make-up of the electronic states", "method": {"name": "r²SCAN+U (U = 2.3 eV on Co and 1.7 eV on Mn), with Löwdin's projections of the states", "program": "our DFT code", "known_error": "In our tests on eleven compounds of Cr to Ni, VASP's U, which acts on other orbitals than our DFT code's, gave the d states 1 to 9 points more of the valence edge, in one made the lowest empty state another band's, and moved the d states' centre up by up to 0.4 eV and the anion's p down by up to 0.6 in the five where those were compared, while another choice of orbitals often changes a share by 10 to 60% of itself."}, "notes": ["Our DFT code projects the states on free atoms' orbitals, made orthogonal by Löwdin's method, and our own script averages over energy, so counts and shares are approximate.", "A shell's centre is the mean energy of the middle 80% of its filled states, over all its element's atoms, and its marks are the means around their 10% and 90% points. Its count includes its share of the bonds, so a formally empty shell has one too.", "What a shell has below the lowest energy that is counted, as in the 2s bands of N, O and F, is left out, so its count can be short.", "Energies are from the valence-band top, and states are counted down to −12 eV. A shell may have gaps between its marks, so its centre is a mean and needn't be a level. Weight in a distant band can pull a mark far out, and the centre too.", "The U lowers the filled states of the shell that it acts on and raises the empty ones, so these figures depend on its size.", "The shares of the highest filled and the lowest empty state are means over any states that are degenerate with them. Those within 0.3 eV can differ, since a flatter band nearby can outweigh that state.", "The rest of the states lies in shells that aren't named, such as most elements' outer s, or in no orbital, as between the atoms. Most metals' empty p shells aren't projected on, so their neighbours' counts and shares take in part of that weight.", "The remaining notes are on the crystal's structure and ground state.", "In our tests on oxides, the gap in r²SCAN with a U missed measured ones by 0.5 eV on average, and was about as often too wide as too narrow.", "r²SCAN+U can choose the wrong magnetic order, or give one to a crystal that really has none."], "caution": "The crystal's structure or ground state is in some doubt; see the notes after the results.", "values": {"filled_shells": {"Co 3d": {"electrons_per_atom": 7.2, "centre_eV": -3.48, "lower_mark_eV": -6.3, "upper_mark_eV": -1.4}, "Mn 3d": {"electrons_per_atom": 4.9, "centre_eV": -4.26, "lower_mark_eV": -6.8, "upper_mark_eV": -1.7}, "Al 3p": {"electrons_per_atom": 0.6, "centre_eV": -5.77, "lower_mark_eV": -7.1, "upper_mark_eV": -3.2}, "O 2p": {"electrons_per_atom": 5.2, "centre_eV": -4.5, "lower_mark_eV": -7.0, "upper_mark_eV": -2.2}}, "shares_within_0.3_eV_of_the_valence_band_top_percent": {"O 2p": 50, "Mn 3d": 30, "Co 3d": 17, "Al 3p": 1, "the rest": 3}, "shares_within_0.3_eV_of_the_conduction_band_bottom_percent": {"Mn 3d": 51, "O 2p": 29, "Co 3d": 8, "Al 3p": 3, "the rest": 9}, "shares_of_the_highest_filled_state_percent": {"O 2p": 56, "Mn 3d": 25, "Co 3d": 16, "the rest": 2}, "shares_of_the_lowest_empty_state_percent": {"Mn 3d": 51, "O 2p": 25, "Co 3d": 8, "Al 3p": 4, "the rest": 11}, "other_spins_edge_below_the_valence_band_top_eV": 1.42, "other_spins_edge_above_the_conduction_band_bottom_eV": 2.06, "top_and_bottom_have_opposite_spins": false}, "structure": {"cell": {"a": 5.731, "c": 8.635}, "sites": [["Co", "4c", 0.2484, 0.2484, 0.375], ["Mn", "4a", 0, 0.2575, 0], ["Al", "4b", 0.5, 0.2561, 0], ["O", "8d", 0.0379, 0.2567, 0.749], ["O", "8d", 0.2587, 0.4819, 0.9788]], "relaxed_in": "r²SCAN+U (U = 2.3 eV on Co and 1.7 eV on Mn)", "starting_structure": "a calculated one from the Open Quantum Materials Database"}, "ground_state": {"method": "r²SCAN+U", "program": "our DFT code", "energy_above_hull_meV_per_atom": 16, "magnetic_order": "ferrimagnetic"}, "notes_on_the_results": {"notes": ["The remaining notes are on the crystal's structure and ground state.", "The electrons with a U may settle in several states, and this is the lowest that a search found in this cell."]}, "run_times": {"this_property": ["Our DFT code, r²SCAN+U single point with density of states (28 atoms, 100 k-points, 700-point k-mesh for the density of states, spin-polarised): 2.3 min on 16 vCPUs (AMD EPYC)."]}}